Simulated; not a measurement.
{"formula": "CaLaAgSn", "space_group": "F-43m", "property": "band gap", "method": {"name": "HSE06, without phonons or spin–orbit coupling", "program": "dft", "known_error": "In our tests HSE06 closed several narrow gaps, of up to 0.3 eV, and an optical one of 0.75 eV. A zero can also be false where the real crystal has a lower symmetry."}, "values": {"band_gap_eV": 0.0, "band_gap_with_spin_orbit_eV": null}, "structure": {"cell": {"a": 7.671}, "sites": [["Ca", "4a", 0, 0, 0], ["La", "4b", 0.5, 0.5, 0.5], ["Ag", "4c", 0.25, 0.25, 0.25], ["Sn", "4d", 0.75, 0.75, 0.75]], "relaxed_in": "r²SCAN", "starting_structure": "a calculated one from the Alexandria database"}, "ground_state": {"method": "r²SCAN", "program": "dft", "energy_above_hull_meV_per_atom": 28, "band_gap_eV": 0.0, "band_gap_with_spin_orbit_eV": 0.0, "magnetic_order": "none"}, "notes_on_the_results": {"notes": ["HSE06 with spin–orbit coupling wasn't run, since so plain a metal would have no gap with it either."]}, "run_times": {"this_property": ["HSE06 single point with band energies (4 atoms, 5×5×5 k-mesh, bands at 5 k-points): 13 s on 16 vCPUs (AMD EPYC)."]}}